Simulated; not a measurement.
{"formula": "Bi4GeTe7", "space_group": "P-3m1", "property": "an insulator's gap by GW with its levels iterated, and r²SCAN's screening held", "method": {"name": "evGW₀, starting from the crystal as relaxed in r²SCAN+rVV10", "program": "VASP 6.6.1; our DFT code", "as_run": ["evGW₀, by VASP on top of our DFT code's G₀W₀, on the structure that r²SCAN+rVV10 relaxed in our DFT code, without spin–orbit coupling or phonons. The levels in G are iterated, while the orbitals and the screening stay r²SCAN's."], "by_quantity": ["band gap, least direct gap: evGW₀"], "in_general": "The quasiparticle levels are put back into the Green's function until they reproduce themselves, while the orbitals and the screening stay r²SCAN's. That suits s and p semiconductors, and fails where r²SCAN's bands are poor. Spin–orbit coupling and phonons are left out. On nine simple solids it missed measured gaps, with phonons' effect removed, by 0.1 eV on average and 0.4 at worst. Our DFT code calculates the first step and VASP the further cycles. Our own scripts extrapolate the first step in plane waves and k-points, add the cycles' change, and interpolate onto denser bands.", "caveats": ["The real crystal has Ge and Bi partly mixed. This is an ordered model of it."]}, "notes": ["evGW₀, by VASP on top of our DFT code's G₀W₀, on the structure that r²SCAN+rVV10 relaxed in our DFT code, without spin–orbit coupling or phonons. The levels in G are iterated, while the orbitals and the screening stay r²SCAN's.", "Convergence: the first step is our DFT code's, extrapolated in its k-mesh and basis, with a remainder that is fitted to higher cutoffs in small cells. What the cycles add to it is VASP's, on 4 k-points with the screening cut off at 100 eV. The numerical error is about ±0.13 eV, its largest part from the cycles' k-mesh."], "values": {"band_gap_by_evGW₀_in_eV": 0.99, "least_direct_gap_by_evGW₀_in_eV": 0.99}, "structure": {"cell": {"a": 4.359, "c": 24.436}, "sites": [["Bi", "2d", "1/3", "2/3", 0.1523], ["Bi", "2d", "1/3", "2/3", 0.4159], ["Ge", "1a", 0, 0, 0], ["Te", "1b", 0, 0, 0.5], ["Te", "2c", 0, 0, 0.2231], ["Te", "2d", "1/3", "2/3", 0.6549], ["Te", "2d", "1/3", "2/3", 0.9329]], "relaxed_in": "r²SCAN+rVV10", "starting_structure": "a calculated one from the Materials Project"}, "notes_on_the_results": {"notes": ["Band gap by evGW₀: 0.99 eV, direct, at A.", "Between the two edge states r²SCAN gives a gap of 0.81 eV, one step of GW from it gives 0.99 and evGW₀ gives 0.99.", "One step keeps only the share Z of the correction, 0.76 at the top and 0.77 at the bottom, and iterating the levels restores part of the rest.", "Spin–orbit coupling on Bi and Te can narrow the gap by tenths of an eV or more where their p or d states form a band edge, above all a degenerate one. It leaves r²SCAN with little or no gap, so its effect isn't estimated."], "on_the_method": {"caveats": ["The numerical error is about ±0.13 eV, its largest part from the cycles' k-mesh."], "uncertainty_of_the_calculation": {"band gap": "0.13 eV"}}}, "run_times": {"this_calculation": ["Our DFT code, G₀W₀@r²SCAN quasiparticle energies with their ground state, 3 runs (12 atoms): from 14 s (16 k-points, 1,006 bands, 100 eV screening cutoff) to 36 s (4 k-points, 2,044 bands, 165 eV screening cutoff) on 16 vCPUs, summing to 85 s.", "Our DFT code, G₀W₀@r²SCAN quasiparticle energies with their ground state, 2 runs (12 atoms, 4 k-points): 18 s (1,006 bands, 100 eV screening cutoff) and 40 s (1,092 bands, 105 eV screening cutoff) on 4 vCPUs (AMD EPYC).", "Our DFT code, G₀W₀@r²SCAN quasiparticle energies with their ground state (12 atoms, 4 k-points, 3,937 bands, 260 eV screening cutoff): 96 s on 60 vCPUs (Intel Xeon).", "Our DFT code, r²SCAN+rVV10 single point with band energies (12 atoms, 98 k-points, bands at 5 k-points): 15 s on 4 vCPUs (AMD EPYC).", "Our DFT code, r²SCAN single point, 2 runs (12 atoms): 7 s (27 k-points) and 13 s (144 k-points) on 4 vCPUs (AMD EPYC).", "Our DFT code, r²SCAN single point with band energies (12 atoms, 98 k-points, bands at 39 k-points): 8 s on 16 vCPUs (AMD EPYC).", "Our DFT code, r²SCAN single point with band energies, 2 runs (12 atoms, 98 k-points): 11 s (bands at 3 k-points) and 25 s (bands at 1 k-point) on 4 vCPUs (AMD EPYC).", "Our DFT code, r²SCAN+SOC single point with band energies (12 atoms, 36 k-points, with a search for the band edges over many further k-points): 22 s on 16 vCPUs (AMD EPYC)."]}}